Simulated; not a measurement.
{"formula": "C20H14F2", "space_group": "P2_1/c", "property": "relaxed structure and formation energy", "method": {"name": "r²SCAN+rVV10", "program": "dft", "known_error": "On molecular and organic crystals with hydrogen in our tests, none with a Hubbard U, it put 14 formation energies 0.1 eV per atom below their measured enthalpies, and made volumes 5% too small, on average. Its competing phases and elements may have used any of our builds. Put on one zero, their energies agreed within 0.13 meV per atom in nine of ten, but about one magnetic run in fifty ended in another state."}, "notes": ["The hull is built from a list of measured and predicted phases of these elements, in the same method. Most of those were relaxed by a learned potential and then loosely by DFT, which in a few left the potential's cell as it was.", "The formation energy leaves out zero-point energy, which matters with so much hydrogen.", "The cohesive energy is relative to free atoms, and not to free molecules.", "An organic compound can lie far above the hull and still keep, since its bonds change only over high barriers.", "The groups are judged by their atoms' distances, and leave out bonds to metals.", "A label such as C1 counts that element's sites, in the structure's order.", "The formation energy is relative to graphite, H₂ molecules and F₂ molecules.", "Our list of phases has no other structure of this formula, so none was compared.", "In a crystal of molecules, the gap in r²SCAN+rVV10 was typically 35 to 45% narrower than by G₀W₀ in our tests."], "structure": {"cell": {"a": 8.133, "b": 12.474, "c": 6.567, "beta": 99.97}, "sites": [["C", "4e", 0.0077, 0.1639, 0.4869], ["C", "4e", 0.0331, 0.1099, 0.6787], ["C", "4e", 0.0804, 0.5017, 0.5604], ["C", "4e", 0.1046, 0.5581, 0.7549], ["C", "4e", 0.1463, 0.6673, 0.1386], ["C", "4e", 0.1946, 0.1063, 0.8065], ["C", "4e", 0.2142, 0.0514, 0.9892], ["C", "4e", 0.2619, 0.5627, 0.8845], ["C", "4e", 0.2778, 0.6156, 0.0695], ["C", "4e", 0.3396, 0.1631, 0.7421], ["H", "4e", 0.112, 0.2031, 0.4359], ["H", "4e", 0.166, 0.7069, 0.2875], ["H", "4e", 0.3152, 0.249, 0.719], ["H", "4e", 0.3379, 0.0491, 0.0818], ["H", "4e", 0.3707, 0.5243, 0.8435], ["H", "4e", 0.3663, 0.1324, 0.5951], ["H", "4e", 0.4518, 0.1542, 0.8589], ["F", "4e", 0.4295, 0.6168, 0.1941]], "relaxed_in": "r²SCAN+rVV10", "before_relaxation": {"source": "a measured one from the Crystallography Open Database", "space_group": "P2_1/c", "cell": {"a": 8.272, "b": 12.739, "c": 6.63, "beta": 100.66}, "sites": [["C", "4e", 0.0039, 0.1632, 0.4905], ["C", "4e", 0.0305, 0.1092, 0.6826], ["C", "4e", 0.0787, 0.5013, 0.5596], ["C", "4e", 0.1043, 0.5575, 0.7539], ["C", "4e", 0.1484, 0.6664, 0.1335], ["C", "4e", 0.1903, 0.1061, 0.8104], ["C", "4e", 0.2111, 0.0521, 0.9918], ["C", "4e", 0.2599, 0.5622, 0.8844], ["C", "4e", 0.2763, 0.6153, 0.066], ["C", "4e", 0.3342, 0.1621, 0.748], ["H", "4e", 0.0936, 0.1976, 0.4477], ["H", "4e", 0.1656, 0.7023, 0.2612], ["H", "4e", 0.3097, 0.2372, 0.7318], ["H", "4e", 0.3174, 0.05, 0.0758], ["H", "4e", 0.3523, 0.5286, 0.8461], ["H", "4e", 0.354, 0.1333, 0.6177], ["H", "4e", 0.4325, 0.1521, 0.8542], ["F", "4e", 0.4283, 0.6175, 0.1902]]}}, "values": {"formation_energy_eV_per_atom": -0.145, "energy_above_hull_meV_per_atom": 149, "cohesive_energy_eV_per_atom": 5.39, "band_gap_eV": 2.53, "gap_is_direct": false, "least_direct_gap_eV": 2.56, "density_g_per_cm3": 1.48, "volume_Å3_per_atom": 9.11, "magnetic_order": "none", "covalent_groups_of_non_metals_per_formula_unit": {"C20H14F2": 1}, "dimensions_of_bonding": 0, "is_polar": false, "nearest_neighbours_Å": {"C–H": 1.08, "C–F": 1.36, "C–C": 1.37}, "neighbours": {"C1, C5, C7 and C8": "1 H at 1.08 Å and 2 C at 1.37 to 1.42 Å (C–C–C 118 to 123°)", "C2, C3, C4 and C6": "3 C at 1.37 to 1.50 Å", "C9": "1 F at 1.36 Å and 2 C at 1.37 and 1.39 Å", "C10": "3 H (2 at 1.09 and 1 at 1.10 Å) and 1 C at 1.50 Å", "H1, H2, H3, H4, H5, H6 and H7": "1 C at 1.08 to 1.10 Å", "F": "1 C at 1.36 Å"}, "lowest_mixture_of_other_formulas": [{"formula": "C", "share_of_atoms": 0.472}, {"formula": "CH4", "space_group": "I-43m", "share_of_atoms": 0.417, "formation_energy_eV_per_atom": -0.258, "structure_is_from": "the Materials Project"}, {"formula": "HF", "space_group": "Cmc2_1", "share_of_atoms": 0.111, "formation_energy_eV_per_atom": -1.678, "structure_is_from": "our own calculations"}], "energy_above_that_mixture_meV_per_atom": 149}, "measured": ["Measured at 100 K: a = 8.272 Å, b = 12.739 Å, c = 6.630 Å and β = 100.66° (Isobe et al., Organic letters, 2009; COD 1504142). The relaxed volume is 4.4% smaller. In the measured cell, the relaxed fractional coordinates put every atom but H within 0.07 Å of its measured place, and every H within 0.20 Å. A measured place of H is often rough, above all where it was found with X-rays, which hardly see H and put it too near the atom that it is bonded to."], "notes_on_the_results": {"notes": ["DFT reaches this structure both by itself and after a learned potential has taken the relaxation's first steps. No distortion of lower symmetry was looked for, except any that an order of spins or orbitals brings, so the crystal may be unstable against one.", "The strongest bonds, judged by their lengths, form separate C₂₀H₁₄F₂ groups, and the shortest contact between those is H–F at 2.34 Å. Between atoms other than H it is C–C at 3.30 Å.", "No moments survive from a start with parallel spins.", "The band gap is indirect, from the zone-boundary point k = (0.5, 0, 0) to a point near k = (0.5, 0, −0.24). At their nearest, the two edges' k-points lie 0.24 Å⁻¹ apart. The least direct gap lies at the zone-boundary point k = (0.5, 0, 0). Here k is in the reciprocal axes of the conventional cell."]}, "run_times": {"relaxation_and_ground_state": ["The learned potential PET-MAD, first guess at the structure, which DFT may not use (72 atoms): 41 s on 4 vCPUs (AMD EPYC).", "r²SCAN+rVV10 single point, 2 runs (72 atoms, 20 k-points, spin-polarised): 12 s each on 16 vCPUs (AMD EPYC).", "r²SCAN+rVV10 relaxation, 5 runs (72 atoms): from 15 s (60 k-points, 2 steps) to 35 s (12 k-points, 8 steps) on 16 vCPUs, summing to 1.9 min.", "r²SCAN+rVV10 single point with band energies, 3 runs (72 atoms, 20 k-points): from 12 s (bands at 30 k-points) to 59 s (bands at 26 k-points) on 16 vCPUs, summing to 93 s.", "Together these used 65 vCPU-minutes."]}}